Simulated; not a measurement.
{"formula": "CaAuSb", "space_group": "P6_3/mmc", "property": "orbital make-up of the electronic states", "method": {"name": "r²SCAN, with Löwdin's projections of the states", "program": "our DFT code", "known_error": "In our tests on 61 crystals, our DFT code and VASP agreed within 0.05 eV on a centre and 1 point on a share nine times in ten, but another choice of orbitals often changes a share by 10 to 60% of itself, and typically moves a centre by 0.1 eV, or by 0.3 for an early metal's d and 0.7 for a metal's p."}, "notes": ["Our DFT code projects the states on free atoms' orbitals, made orthogonal by Löwdin's method, and our own script averages over energy, so counts and shares are approximate.", "A shell's centre is the mean energy of the middle 80% of its filled states, over all its element's atoms, and its marks are the means around their 10% and 90% points. Its count includes its share of the bonds, so a formally empty shell has one too.", "Energies are from the Fermi level, and states are counted down to −12 eV, or −17 for Sb 5s and Sb 5p. A shell may have gaps between its marks, so its centre is a mean and needn't be a level. Weight in a distant band can pull a mark far out, and the centre too.", "Densities of states are of both spins, and are converged to about 5%, except beside narrow peaks and in dips. Those at the Fermi level are averaged over about 0.1 eV, so beside a steep edge they take in its tail.", "The rest of the states lies in shells that aren't named, such as most elements' outer s, or in no orbital, as between the atoms. Most metals' empty p shells aren't projected on, so their neighbours' counts and shares take in part of that weight.", "The empty d shell of Ca is projected on for the shares, and not for the counts.", "The d shell of Ca is wide enough to take in part of the neighbours' states, so its weight at the Fermi level can be too high.", "These states are calculated without spin–orbit coupling, which would split Au 5d and Sb 5p.", "The remaining notes are on the crystal's structure and ground state.", "A real form can lie above another if it is made at high pressure or temperature. DFT can also misrank two forms, as r²SCAN puts rutile above anatase, and hcp Co above bcc."], "caution": "The crystal's structure or ground state is in some doubt; see the notes after the results.", "values": {"filled_shells": {"Au 5d": {"electrons_per_atom": 9.8, "centre_eV": -5.56, "lower_mark_eV": -6.6, "upper_mark_eV": -4.2}, "Sb 5s": {"electrons_per_atom": 1.7, "centre_eV": -10.37, "lower_mark_eV": -11.3, "upper_mark_eV": -4.9}, "Sb 5p": {"electrons_per_atom": 4.4, "centre_eV": -3.47, "lower_mark_eV": -6.7, "upper_mark_eV": -1.4}}, "states_at_the_fermi_level_per_eV_per_atom": 0.035, "mean_states_per_eV_per_atom_in_ranges_from_the_fermi_level": {"−1.5 to 0 eV": 0.19, "−0.3 to 0 eV": 0.023, "0 to 0.3 eV": 0.19, "0 to 1.5 eV": 0.47}, "shares_at_the_fermi_level_percent": {"Sb 5p": 28, "Ca 3d": 25, "Au 5d": 10, "Sb 5s": 9, "the rest": 28}, "states_at_the_fermi_level_per_eV_per_atom_of_its_element": {"Ca 3d": 0.027, "Au 5d": 0.01, "Sb 5s": 0.01, "Sb 5p": 0.03}}, "structure": {"cell": {"a": 4.651, "c": 8.211}, "sites": [["Ca", "2a", 0, 0, 0], ["Au", "2c", "1/3", "2/3", 0.25], ["Sb", "2d", "1/3", "2/3", 0.75]], "relaxed_in": "r²SCAN", "starting_structure": "a measured one from the Crystallography Open Database"}, "ground_state": {"method": "r²SCAN", "program": "our DFT code", "energy_above_hull_meV_per_atom": 6, "magnetic_order": "none"}, "notes_on_the_results": {"notes": ["Within 1.5 eV of the Fermi level the density of states, per eV and atom and averaged over about 0.1 eV, is highest (1.13) at −1.45 eV. It stays above half of that from −1.73 to −1.32 eV. Within 1.5 eV of the Fermi level it is lowest (0.023) at −0.15 eV.", "The remaining notes are on the crystal's structure and ground state.", "Its volume ends 7% larger than in the measured structure from which it began, which is beyond the usual error.", "The crystal lies 6 meV per atom above another structure of this formula, one from OQMD in space group P6_3mc."]}, "run_times": {"this_property": ["Our DFT code, r²SCAN single point with density of states, 2 runs (6 atoms, 405 k-points, 2,048-point k-mesh for the density of states): 45 to 46 s each on 4 vCPUs (AMD EPYC).", "Of these, the runs added for the analysis of the shells used 3.1 vCPU-minutes.", "Of these, the runs added for the analysis of the Fermi level used 3.0 vCPU-minutes."]}}